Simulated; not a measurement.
{"formula": "C14H14N2", "space_group": "P-1", "property": "band gap", "method": {"name": "HSE06, without phonons or spin–orbit coupling, but for the values that name the coupling", "program": "dft", "known_error": ""}, "notes": ["HSE06's band edges were sought on its k-mesh, at points where the ground state's bands lie at or near their edges, and where its own levels pointed to a narrower gap. So a place that symmetry doesn't fix is usually taken from those bands, and is only rough.", "Coordinates of k are in the reciprocal axes of the conventional cell."], "structure": {"cell": {"a": 7.057, "b": 7.769, "c": 10.581, "alpha": 80.07, "beta": 73.23, "gamma": 81.08}, "sites": [["C", "2i", 0.031, 0.2567, 0.082], ["C", "2i", 0.052, 0.2195, 0.3083], ["C", "2i", 0.1169, 0.294, 0.1756], ["C", "2i", 0.101, 0.8877, 0.6529], ["C", "2i", 0.1203, 0.8526, 0.8789], ["C", "2i", 0.1897, 0.9239, 0.7461], ["C", "2i", 0.22, 0.6978, 0.3336], ["C", "2i", 0.2857, 0.2238, 0.6587], ["C", "2i", 0.2795, 0.7823, 0.2043], ["C", "2i", 0.3223, 0.5369, 0.3721], ["C", "2i", 0.3577, 0.0387, 0.7026], ["C", "2i", 0.4409, 0.7089, 0.1111], ["C", "2i", 0.4586, 0.4514, 0.8504], ["C", "2i", 0.4839, 0.4622, 0.2785], ["H", "2i", 0.0813, 0.3128, -0.0216], ["H", "2i", 0.1233, 0.2446, 0.3805], ["H", "2i", 0.093, 0.7555, 0.4049], ["H", "2i", 0.1543, 0.9435, 0.5492], ["H", "2i", 0.1647, 0.5227, 0.572], ["H", "2i", 0.1866, 0.8813, 0.9524], ["H", "2i", 0.2344, 0.3794, 0.1468], ["H", "2i", 0.1808, 0.299, 0.7333], ["H", "2i", 0.1988, 0.9072, 0.177], ["H", "2i", 0.3336, 0.5121, 0.9215], ["H", "2i", 0.4224, 0.0351, 0.7855], ["H", "2i", 0.4748, 0.9884, 0.6202], ["H", "2i", 0.4367, 0.6614, 0.6918], ["H", "2i", 0.4883, 0.7754, 0.0102], ["N", "2i", 0.2609, 0.4545, 0.5012], ["N", "2i", 0.3392, 0.2893, 0.536]], "relaxed_in": "r²SCAN+rVV10", "starting_structure": "a measured one from the Crystallography Open Database"}, "values": {"band_gap_eV": 3.73, "gap_type": "indirect, but nearly direct", "valence_top_at": "zone-boundary point k = (0, 0.5, 0)", "conduction_bottom_at": "near k = (0.27, 0.04, 0.01)", "least_direct_gap_eV": 3.75, "least_direct_gap_at": "Γ", "band_gap_with_spin_orbit_eV": 3.73}, "ground_state": {"method": "r²SCAN+rVV10", "program": "dft", "energy_above_hull_meV_per_atom": 193, "band_gap_eV": 2.96, "magnetic_order": "none"}, "notes_on_the_results": {"notes": ["Spin–orbit coupling doesn't change the gap in r²SCAN on this structure, and so is taken not to change HSE06's.", "The remaining notes are on the crystal's structure and ground state.", "Its volume ends 9% smaller than in the measured structure from which it began. The calculation leaves out thermal and zero-point expansion."]}, "run_times": {"this_property": ["HSE06 single point with band energies (60 atoms, 18 k-points, bands at 9 k-points): 62 s on 32 vCPUs (Intel Xeon).", "r²SCAN single point, 2 runs (60 atoms): 6 s (18 k-points) and 17 s (90 k-points) on 16 vCPUs (AMD EPYC).", "r²SCAN single point with band energies, 3 runs (60 atoms, 18 k-points): from 9 s (bands at 15 k-points) to 31 s (bands at 107 k-points) on 16 vCPUs (AMD EPYC), summing to 56 s.", "r²SCAN+SOC single point with band energies (60 atoms, 18 k-points, with a search for the band edges over many further k-points): 17 s on 16 vCPUs (AMD EPYC).", "Together these used 59 vCPU-minutes.", "Of these, the runs added for a study of the band edges with spin–orbit coupling (methods run: r²SCAN, r²SCAN+SOC) used 26 vCPU-minutes.", "A calculation may also rest on runs that weren't added for it."]}}